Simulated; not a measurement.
{"formula": "Ba2ScGaTe5", "space_group": "Cmc2_1", "property": "electric field gradients and quadrupole couplings", "method": {"name": "r²SCAN+rVV10", "program": "dft", "known_error": "In our tests on 74 crystals, 83 quadrupole couplings of various elements lay typically 10% from the measured ones, and within 25% four times in five, though small ones can be far off."}, "notes": ["The gradients are for atoms at rest. Vzz is the tensor's principal value of largest size. A coupling is the size of eQVzz/h, for the isotope's tabulated quadrupole moment Q (Stone, IAEA, INDC(NDS)-0833, 2021). A site's number counts its element's sites in the structure's order.", "Spin–orbit coupling is left out, which can move the gradients at and beside Te. In our tests it moved some heavy elements' by next to nothing, and Bi's in Bi₂Se₃ by over half.", "The remaining notes are on the crystal's structure and ground state.", "Without spin–orbit coupling, a narrow gap in r²SCAN+rVV10 of a compound of Sb, Te, Hg or Tl can be too wide as well as too narrow.", "With spin–orbit coupling a gap in r²SCAN+rVV10 is usually too narrow, so it needn't be nearer the real one than the gap without."], "caution": "Some of these results are doubtful; see the notes after them.", "values": {"sites": {"Ba1": {"Vzz_1e21_V_per_m2": -4.97, "asymmetry": 0.77, "isotope": "137Ba", "quadrupole_coupling_size_MHz": 28.3, "highest_NQR_line_MHz": 15.5}, "Ba2": {"Vzz_1e21_V_per_m2": 4.22, "asymmetry": 0.87, "isotope": "137Ba", "quadrupole_coupling_size_MHz": 24.1, "highest_NQR_line_MHz": 13.5}, "Sc": {"Vzz_1e21_V_per_m2": 0.85, "asymmetry": 0.8, "isotope": "45Sc", "quadrupole_coupling_size_MHz": 4.52, "highest_NQR_line_MHz": 0.902}, "Ga": {"Vzz_1e21_V_per_m2": -3.89, "asymmetry": 0.62, "Vzz_axis": "towards a neighbouring Te", "isotope": "69Ga", "quadrupole_coupling_size_MHz": 16.1, "highest_NQR_line_MHz": 8.54}, "Te1": {"Vzz_1e21_V_per_m2": 32.2, "asymmetry": 0.93}, "Te2": {"Vzz_1e21_V_per_m2": -7.7, "asymmetry": 0.78}, "Te3": {"Vzz_1e21_V_per_m2": 19.4, "asymmetry": 0.31}, "Te4": {"Vzz_1e21_V_per_m2": -5.95, "asymmetry": 0.31}, "Te5": {"Vzz_1e21_V_per_m2": 41.4, "asymmetry": 0.13}}}, "structure": {"cell": {"a": 4.399, "b": 19.975, "c": 14.022}, "sites": [["Ba", "4a", 0, 0.1223, 0], ["Ba", "4a", 0, 0.13, 0.3682], ["Sc", "4a", 0, 0.2064, 0.6649], ["Ga", "4a", 0, 0.4392, 0.259], ["Te", "4a", 0, 0.0497, 0.6491], ["Te", "4a", 0, 0.2957, 0.029], ["Te", "4a", 0, 0.3101, 0.3124], ["Te", "4a", 0, 0.348, 0.6824], ["Te", "4a", 0, 0.5016, 0.4194]], "relaxed_in": "r²SCAN+rVV10", "starting_structure": "a calculated one from the Alexandria database"}, "ground_state": {"method": "r²SCAN+rVV10", "program": "dft", "energy_above_hull_meV_per_atom": 6, "magnetic_order": "none"}, "notes_on_the_results": {"notes": ["By Löwdin's projections, Ga's p orbital along the axis of Vzz holds 0.66 electrons, and the two across it 0.62 each on average. These counts move charge from anions to cations, so they compare only between sites with like neighbours, and to about 0.03 electron. In our tests an imbalance of under 0.2 electron followed the gradient poorly.", "Where the asymmetry is near 1, Vzz's sign and axis say little."]}, "run_times": {"this_property": ["r²SCAN+rVV10 single point with electric field gradients (18 atoms, 80 k-points): 30 s on 16 vCPUs (AMD EPYC).", "r²SCAN+rVV10 single point (18 atoms, 80 k-points): 43 s on 16 vCPUs (AMD EPYC).", "Together these used 19 vCPU-minutes."]}}